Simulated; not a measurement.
{"property": "binding energies and charge levels of a defect pair", "host": "monoclinic HfO₂", "formula": "HfO2", "space_group": "P2_1/c", "defect": "Al on a site of Hf next to Nb on a site of Hf", "symbol": "Al_Hf–Nb_Hf", "method": "The defects' values and the gaps are calculated by DFT, and not measured. The main ones are the hybrid HSE06's, with PBE0's and r²SCAN's beside them where those were obtained. The program is the DFT code, a plane-wave PAW code, at 420 eV, with one mean-value k-point in each supercell. In every functional the cell is held at r²SCAN's lattice, and the host's sites and the distances between them are r²SCAN's. At each charge r²SCAN relaxed many starts in the small cell (sites, bonds made or broken, spins and random moves), and the best of those in the main cell. HSE06 then relaxed the best few at the charges that might be stable, with further starts where a carrier might settle on one atom. PBE0, whose gap is wider, relaxed HSE06's lowest states again. Charged cells have Kumagai and Oba's correction (Phys. Rev. B 89, 195205), by our own code, with the static permittivity. Band edges are the perfect crystal's in the same functional, a hybrid's from a coarse mesh plus r²SCAN's change to a fine one, and they aren't shifted to the measured gap. As a check of the size, r²SCAN's lowest structures were relaxed again in the large cell. There is no spin–orbit coupling, dispersion term or vibrational energy. Each run's spin is collinear and fixed. Open shells with no net spin were tried only on dangling bonds in a covalent crystal, or where some moments had turned over by themselves. Holes on separate anions were mostly tried only with parallel spins, so their net spin is undecided.", "known_error": "Against 60 measured levels of pairs, most of them in Si and none a deep one in an oxide, this method's HSE06 missed by 0.09 eV on average and by at most 0.42, so close levels or spins may be in the wrong order, and 14 of the 60 came out metastable or at or beyond a band's edge. Against 18 measured binding energies HSE06 missed by 0.21 eV on average and by at most 0.74, nearly always binding too strongly. Other functionals' values weren't checked against measurements. Levels in wide-gap oxides and nitrides are probably less sure, since they move with the share of exact exchange. The large cell moved about 95% of r²SCAN's levels and bindings by 0.09 eV or less, though it tends to move a layered host's further. Searching 61 defects again, with three times the random moves, found a lower state in HSE06 for 5 of them, by 0.2 to 0.5 eV, and at 7 of 183 stable charges.", "definitions": "The two parts are nearest neighbours of their kinds of site, and an interstitial lies beside its partner or on an atom beside it. A binding energy is the separate parts' energy less the pair's, so it's positive where they attract. At a fixed charge the parts share it in the cheapest way that their counted states allow, which may leave a hole (h⁺) or an electron (e⁻) to the crystal. At a given Fermi level each has its own stable charge, and electrons come and go at that level. A neutral defect is the lowest of its neutral state and its charged ones with their carriers given to the crystal, at the band's edge or self-trapped. Each charge has the lowest sites, shape and spin that were found for it, so a level may join states on unlike sites. Levels are thermodynamic. Stable charges, structures and unlabelled values are HSE06's. A level at or just beyond an edge is of a localised state, and may lie inside the real gap, above all where HSE06's is too narrow. Another functional's values are for the same charges, from its own valence band, and may lie outside its own gap. They're left out where no such state was obtained in it, or its lowest isn't counted. A state isn't counted if a carrier has over 30% of its weight spread on the far half of the atoms, so shallow, hydrogen-like levels are missing, and such a donor or acceptor shows as charged across the gap. Nor is one in which the host breaks down at an extreme charge, by joining its anions with more holes than the parts bring or by further atoms leaving their sites, though most that have a milder charge's shape do count, as do most pairs with v_O at +2. Such states weren't searched in full. A state's energy is its cell's less the perfect cell's, with its electrons exchanged at the valence band's top and no reservoir for its atoms. Its nearest atoms are in Å from its middle. An atom's moment is the spin in its share of the cell, which can be a neighbour's dangling bond's. A small v is a vacancy.", "notes_with_values_in_HSE06_unless_they_name_another_method": ["Some of these results are doubtful; see the notes after them."], "band_gap_eV": {"HSE06": 5.69, "PBE0": 6.45, "r2SCAN": 4.59}, "binding_energies": {"at_fixed_charge": [{"reaction": "Al_Hf(0) + Nb_Hf(+1) → Al_Hf–Nb_Hf(+1)", "binding_eV": {"HSE06": 0.2, "PBE0": 0.2, "r2SCAN": 0.22, "r2SCAN_in_the_large_cell": 0.22}}, {"reaction": "Al_Hf(-1) + Nb_Hf(+1) → Al_Hf–Nb_Hf(0)", "binding_eV": {"HSE06": 0.43, "PBE0": 0.43, "r2SCAN": 0.42, "r2SCAN_in_the_large_cell": 0.42}}, {"reaction": "Al_Hf(-1) + Nb_Hf(0) → Al_Hf–Nb_Hf(-1)", "binding_eV": {"HSE06": 0.08, "PBE0": 0.07, "r2SCAN": 0.09, "r2SCAN_in_the_large_cell": 0.09}}, {"reaction": "Al_Hf(-1) + Nb_Hf(-1) → Al_Hf–Nb_Hf(-2)", "binding_eV": {"HSE06": -0.11, "PBE0": -0.11, "r2SCAN": -0.09, "r2SCAN_in_the_large_cell": -0.11}}], "by_fermi_level_in_HSE06": [{"fermi_level": "the host's own trapped hole's", "reaction": "Al_Hf(+1) + Nb_Hf(+1) + e⁻ → Al_Hf–Nb_Hf(+1)", "binding_eV": {"HSE06": -0.17}}, {"fermi_level": "mid-gap", "reaction": "Al_Hf(-1) + Nb_Hf(+1) → Al_Hf–Nb_Hf(0)", "binding_eV": {"HSE06": 0.43}}, {"fermi_level": "the conduction band's bottom", "reaction": "Al_Hf(-1) + Nb_Hf(-1) → Al_Hf–Nb_Hf(-2)", "binding_eV": {"HSE06": -0.11}}], "between_neutral_defects_in_HSE06": {"binding_eV": {"HSE06": 3.34}, "with_their_carriers_in_the_crystal": []}, "further_apart_in_r2SCAN": {"charge": 0, "about": "Some pairings beyond nearest neighbours, on the nearest pair's kinds of site, each relaxed once at its spin, with no search. A negative energy means that it's bound more strongly.", "pairings": [{"sites_apart_Å": 4.54, "energy_above_the_nearest_pair_eV": {"r2SCAN": 0.24}}]}}, "stable_charges_in_HSE06": [1, 0, -1, -2], "charge_transition_levels": [{"transition": "(+1/0)", "above_valence_band_eV": {"HSE06": 0.61, "PBE0": 1.0, "r2SCAN": -0.01, "r2SCAN_in_the_large_cell": -0.01}, "below_conduction_band_in_HSE06_eV": 5.08}, {"transition": "(0/-1)", "above_valence_band_eV": {"HSE06": 4.11, "PBE0": 4.49, "r2SCAN": 3.48, "r2SCAN_in_the_large_cell": 3.48}, "below_conduction_band_in_HSE06_eV": 1.58}, {"transition": "(-1/-2)", "above_valence_band_eV": {"HSE06": 4.7, "PBE0": 5.09, "r2SCAN": 3.94, "r2SCAN_in_the_large_cell": 3.95}, "below_conduction_band_in_HSE06_eV": 0.99}], "parts_alone": {"Al_Hf": {"stable_charges_in_HSE06": [1, 0, -1], "charge_transition_levels": [{"transition": "(+1/0)", "above_valence_band_eV": {"HSE06": 0.48, "PBE0": 0.86}, "below_conduction_band_in_HSE06_eV": 5.21}, {"transition": "(0/-1)", "above_valence_band_eV": {"HSE06": 0.84, "PBE0": 1.22, "r2SCAN": 0.19, "r2SCAN_in_the_large_cell": 0.19}, "below_conduction_band_in_HSE06_eV": 4.85}]}, "Nb_Hf": {"stable_charges_in_HSE06": [1, 0, -1], "charge_transition_levels": [{"transition": "(+1/0)", "above_valence_band_eV": {"HSE06": 3.75, "PBE0": 4.13, "r2SCAN": 3.15, "r2SCAN_in_the_large_cell": 3.15}, "below_conduction_band_in_HSE06_eV": 1.94}, {"transition": "(0/-1)", "above_valence_band_eV": {"HSE06": 4.51, "PBE0": 4.9, "r2SCAN": 3.76, "r2SCAN_in_the_large_cell": 3.76}, "below_conduction_band_in_HSE06_eV": 1.17}]}}, "states": [{"method": "HSE06", "charge": 1, "stable_for_fermi_levels_eV": [0.0, 0.61], "net_spin_μB": 1, "structure": "One Nb lies on a 7-fold site of Hf, with 7 O at 1.93 to 2.27 Å. One Al lies 0.38 Å from a 7-fold site of Hf, with 6 O at 1.84 to 2.09 Å. Those two atoms are 3.77 Å apart. Its largest moments, in μB, are 0.87 on O.", "energy_eV": {"HSE06": 26356.039}, "of_which_Kumagai_Oba_correction_eV": -0.209, "nearest_atoms": ["Nb -0.91 -0.10 -1.65", "Al 0.91 0.10 1.65", "O 2.54 -0.77 1.64", "O 1.62 0.92 3.22", "O -0.14 -1.23 2.55", "O -2.03 -1.54 -1.00", "O -0.42 1.43 -0.55", "O -2.57 0.92 -1.98", "O -0.57 1.32 2.18", "O 1.92 1.61 0.66", "O 0.59 -1.18 -2.59", "O 0.19 -0.97 0.01", "O -1.62 -0.75 -3.53", "O 0.18 1.40 -2.97"], "next_state_found": {"method": "HSE06", "higher_by_eV": {"HSE06": 0.07}, "net_spin_μB": 1, "structure": "One Al lies 0.39 Å from a 7-fold site of Hf, with 6 O at 1.84 to 2.14 Å. One Nb lies on a 7-fold site of Hf, with 7 O at 1.92 to 2.25 Å. Those two atoms are 3.85 Å apart. Its largest moments, in μB, are 0.88 on O."}}, {"method": "HSE06", "charge": 0, "stable_for_fermi_levels_eV": [0.61, 4.11], "net_spin_μB": 0, "structure": "One Al lies on a 7-fold site of Hf, with 6 O at 1.85 to 2.07 Å. One Nb lies on a 7-fold site of Hf, with 7 O at 1.92 to 2.31 Å. Those two atoms are 3.57 Å apart.", "energy_eV": {"HSE06": 26356.649}, "of_which_Kumagai_Oba_correction_eV": 0, "nearest_atoms": ["Al -0.16 -1.09 1.40", "Nb 0.16 1.09 -1.40", "O 1.42 -2.07 1.50", "O 0.50 -0.33 3.03", "O 1.33 -0.25 -2.12", "O -1.48 0.32 -0.70", "O 1.76 2.23 -1.10", "O 0.77 0.43 0.42", "O -0.92 -2.22 -0.11", "O -1.72 0.05 2.04", "O -1.28 -2.51 2.41", "O -0.47 2.57 -2.75", "O -0.90 0.13 -3.09", "O -0.90 2.75 -0.20"], "next_state_found": {"method": "HSE06", "higher_by_eV": {"HSE06": 0.02}, "net_spin_μB": 0, "structure": "One Al lies on a 7-fold site of Hf, with 6 O at 1.85 to 2.20 Å. One Nb lies on a 7-fold site of Hf, with 7 O at 1.94 to 2.23 Å. Those two atoms are 3.78 Å apart."}}, {"method": "HSE06", "charge": -1, "stable_for_fermi_levels_eV": [4.11, 4.7], "net_spin_μB": 1, "structure": "One Al lies on a 7-fold site of Hf, with 6 O at 1.85 to 2.10 Å. One Nb lies on a 7-fold site of Hf, with 7 O at 2.01 to 2.24 Å. Those two atoms are 3.77 Å apart. Its largest moments, in μB, are 0.74 on Nb.", "energy_eV": {"HSE06": 26360.759}, "of_which_Kumagai_Oba_correction_eV": 0.38, "nearest_atoms": ["Al 0.96 0.15 1.61", "Nb -0.96 -0.15 -1.61", "O 2.50 -0.86 1.74", "O 1.57 0.87 3.29", "O 1.86 1.60 0.71", "O -2.08 -1.66 -0.89", "O -0.55 1.43 -0.42", "O -2.68 0.94 -1.93", "O -0.65 1.28 2.30", "O 0.19 -1.05 0.08", "O -0.20 -1.28 2.62", "O -1.69 -0.82 -3.48", "O 0.58 -1.29 -2.59", "O 0.13 1.34 -2.89"]}, {"method": "HSE06", "charge": -2, "stable_for_fermi_levels_eV": [4.7, 5.69], "net_spin_μB": 2, "structure": "One Al lies 0.30 Å from a 7-fold site of Hf, with 6 O at 1.86 to 2.23 Å. One Nb lies on a 7-fold site of Hf, with 7 O at 2.12 to 2.28 Å. Those two atoms are 3.31 Å apart. Its largest moments, in μB, are 1.46 on Nb.", "energy_eV": {"HSE06": 26365.454}, "of_which_Kumagai_Oba_correction_eV": 0.923, "nearest_atoms": ["Al 1.36 0.17 -0.93", "Nb -1.36 -0.17 0.93", "O 2.92 -0.83 -0.88", "O 2.00 0.88 0.71", "O 2.27 1.63 -1.87", "O 0.29 -1.26 -0.05", "O -0.20 1.31 -0.32", "O -2.20 -0.87 -0.88", "O -3.15 0.94 0.70", "O -2.64 -1.69 1.75", "O -0.78 1.34 2.44", "O 0.58 -1.10 -2.59", "O -0.27 -1.23 2.64", "O -0.09 1.45 -3.01"], "next_state_found": {"method": "HSE06", "higher_by_eV": {"HSE06": 0.1}, "net_spin_μB": 2, "structure": "One Nb lies on a 7-fold site of Hf, with 7 O at 2.11 to 2.26 Å. One Al lies on a 7-fold site of Hf, with 6 O at 1.85 to 2.12 Å. Those two atoms are 3.37 Å apart. Its largest moments, in μB, are 1.47 on Nb."}}, {"method": "HSE06", "charge": -3, "stable_for_fermi_levels_eV": null, "net_spin_μB": 1, "structure": "One Al lies 0.37 Å from a 7-fold site of Hf, with 5 O at 1.86 to 2.00 Å. One Nb lies on a 7-fold site of Hf, with 7 O at 2.09 to 2.30 Å. Those two atoms are 3.29 Å apart. Its largest moments, in μB, are 0.93 on Nb.", "energy_eV": {"HSE06": 26371.404}, "of_which_Kumagai_Oba_correction_eV": 1.647}, {"method": "HSE06", "charge": -4, "stable_for_fermi_levels_eV": null, "net_spin_μB": 2, "structure": "One Al lies on a 7-fold site of Hf, with 6 O at 1.87 to 2.12 Å. One Nb lies 0.48 Å from a 7-fold site of Hf, with 6 O at 2.09 to 2.39 Å. Those two atoms are 3.67 Å apart. Its largest moments, in μB, are 1.60 on Nb.", "energy_eV": {"HSE06": 26377.313}, "of_which_Kumagai_Oba_correction_eV": 2.462}, {"method": "HSE06", "charge": -5, "stable_for_fermi_levels_eV": null, "net_spin_μB": 1, "structure": "One Al lies on a 7-fold site of Hf, with 6 O at 1.84 to 2.13 Å. One Nb lies 0.53 Å from a 7-fold site of Hf, with 6 O at 2.08 to 2.52 Å and 1 Hf at 2.69 Å. Those two atoms are 3.70 Å apart. Of the host's other atoms, these have drawn together: O–Hf from 3.73 to 2.71 Å. Its largest moments, in μB, are 0.72 on Nb.", "energy_eV": {"HSE06": 26383.322}, "of_which_Kumagai_Oba_correction_eV": 3.472}, {"method": "HSE06", "charge": -6, "stable_for_fermi_levels_eV": null, "net_spin_μB": 0, "structure": "One Al lies on a 7-fold site of Hf, with 6 O at 1.84 to 2.12 Å. One Nb lies 0.57 Å from a 7-fold site of Hf, with 6 O at 2.13 to 2.57 Å and 2 Hf at 2.68 to 2.82 Å. Those two atoms are 3.70 Å apart. Of the host's other atoms, these have drawn together: O–Hf from 3.73 to 2.68 Å.", "energy_eV": {"HSE06": 26389.569}, "of_which_Kumagai_Oba_correction_eV": 4.688}], "search": {"charges_tried": [-6, -5, -4, -3, -2, -1, 0, 1, 2, 3], "r2SCAN_relaxations_in_the_small_cell": 547, "r2SCAN_relaxations_in_the_main_cell": 61, "HSE06_relaxations": 36}, "host_crystal": {"lattice": "relaxed in r²SCAN", "primitive_cell_Å": ["5.1140 0.0000 -0.0063", "0.0000 5.1815 0.0000", "-0.8642 0.0000 5.2243"], "atoms_Å": ["Hf 0.8923 0.2168 1.5230", "Hf 3.3574 4.9648 3.6950", "Hf 3.7896 2.8075 1.0828", "Hf 0.4602 2.3740 4.1351", "O -0.1845 3.8465 2.7241", "O 4.4343 1.3350 2.4938", "O 4.0022 1.2557 5.1060", "O 0.2476 3.9258 0.1120", "O 1.6318 0.8613 3.4243", "O 2.6180 4.3202 1.7937", "O 2.1859 3.4521 4.4058", "O 2.0639 1.7294 0.8121"], "static_permittivity_in_r2SCAN_xx_yy_zz": [19.8, 18.3, 15.0], "supercells": {"small": {"atoms": 96, "nearest_image_Å": 10.6}, "main": {"atoms": 144, "nearest_image_Å": 12.4, "matrix": [[-1, 2, -1], [1, 2, 1], [2, -1, -1]], "k_point": [0.23, -0.23, -0.208]}, "large": {"atoms": 288, "nearest_image_Å": 15.9}}}, "notes_on_the_results": {"notes_with_values_in_HSE06_unless_they_name_another_method": ["Al_Hf–Nb_Hf(+2) has a state in which atoms of the host have joined or left their sites to take the further holes, which isn't counted. It would lie under the less positive charges for a Fermi level below 0.78 eV.", "Al_Hf–Nb_Hf(+3) has a state in which atoms of the host have joined or left their sites to take the further holes, which isn't counted. It would lie under the less positive charges for a Fermi level below 0.72 eV.", "Al_Hf(+1) has a state in which atoms of the host have joined or left their sites to take the further holes, which isn't counted. It would lie under the less positive charges for a Fermi level below 1.15 eV. The state that is given lies 0.98 eV above it.", "Al_Hf(+2) has a state in which atoms of the host have joined or left their sites to take the further holes, which isn't counted. It would lie under the less positive charges for a Fermi level below 0.94 eV.", "In HSE06 the host traps a hole by itself, 0.10 eV from the band's edge, so a further one that a defect holds no more than 0.05 eV deeper isn't counted."]}, "run_times": ["search of many r²SCAN relaxations, four at a time, in the small cell, 13 runs (96 atoms): 1,679 to 9,931 s each on 16 vCPUs (AMD EPYC).", "r²SCAN relaxation, in the main cell, 63 runs: 79 to 1,221 s each on 8 vCPUs (AMD EPYC, Intel Xeon).", "HSE06 band edges, in the primitive cell (12 atoms): 17 s on 32 vCPUs (AMD EPYC).", "r²SCAN band edges, in the primitive cell, 2 runs (12 atoms): 8 to 42 s each on 32 vCPUs (AMD EPYC).", "HSE06 relaxation, in the main cell, 37 runs: 7 to 33 s each on one H100.", "r²SCAN relaxation, in the large cell: 94 s on 32 vCPUs (AMD EPYC).", "r²SCAN relaxation, in the large cell, 4 runs: 7 to 13 s each on one H100.", "PBE0 relaxation, in the main cell, 6 runs: 6 to 19 s each on one H100.", "PBE0 band edges, in the primitive cell (12 atoms): 15 s on 32 vCPUs (AMD EPYC)."]}